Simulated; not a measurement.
{"fragment": "CH2OH", "formula": "CH3O", "covered_by": "O*, 4 in the cell, or 3.9 a nm²", "face": "Ru(0001)", "about": "Part of a network of reactions for the thermal atomic layer deposition of Ru on itself. The slab was cut from the crystal at rev-vdW-DF2's lattice (a = 2.711, c = 4.276 Å), and is 6.4 Å thick, with its lowest 50% of atoms held. In rev-vdW-DF2's tests of this slab with Cl, CO and an adatom, a finer k-mesh than the energies' moved an energy of adsorption by up to 0.01 eV (0.5%), a wider cell (where the site was the same) by 0.01 eV (0.6%), and more held layers by 0.07 eV (3.3%), where the percentages are of those energies' mean size.", "method": "Plane-wave PAW DFT in our DFT code. rev-vdW-DF2 made the structures and vibrations, from starts that learned potentials proposed, and r²SCAN+rVV10, optB88-vdW and RPBE are single points on those structures. optB88-vdW is close kin to rev-vdW-DF2, so their agreement shows little. RPBE has no dispersion, so it binds large fragments too weakly, to the slab and to each other. A star marks what is adsorbed. Energies are electronic, with no zero-point energy unless they say so. PET-MAD ran with D3 dispersion. The slab is Ru64, with its lowest 32 atoms held, in a cell of 1.02 nm² by 22.5 Å, with a dipole correction. Its k-mesh is 2×2 shifted for structures and 3×3 shifted for energies, which are extrapolated from a Gaussian smearing of 0.2 eV. Each energy had a search for lower electronic states. rev-vdW-DF2's also tested for a magnet, and the other methods have spin only where it found one. In a bond or a structure the slab's atoms are marked (s) and the layer's (l), and z is from the slab's highest atom under the layer alone. Atoms count as bonded within 1.22 times the sum of their covalent radii plus 0.1 Å, and hollows of different stacking aren't told apart. Wavenumbers are with the slab held still, so by the reduced mass the stretch of a bond to one of its atoms is too low, by up to about half where that atom is much the lighter. The layer is held still too, so the stretch of a heavy atom's bond to one of its light atoms can be several times too low. The layer's copies are spectators, and whatever the equation names is added to them. Every structure has that same count, which stay whole on the slab but are arranged anew, and its energy is taken against the layer alone, as its own search arranged it, which needn't be the lowest way. What is added can squeeze the spectators into the rest of a small cell, which can cost more than on a wide face at this coverage. Only a metal atom that is added, bare or in a complex, may bond to spectators, and not if one of its ligands is their like. Any other bond to one counts as another species, and so as another step. Whether such a layer would form, or last at a process's temperature, isn't tested here.", "the_layer_alone_in_rev-vdW-DF2": {"copies_by_their_bonds": {"O to 3 Ru": 4}}, "known_errors": ["Against 9 binding energies of H, O and small molecules on Ru, Rh and Ir, derived from measurements, the mean absolute error was 0.33 eV (29% of the mean size) in rev-vdW-DF2, 0.49 (43%) in r²SCAN+rVV10, 0.33 (29%) in optB88-vdW and 0.29 (25%) in RPBE. In rev-vdW-DF2, all of them were too strong. RPBE's error is mostly that of NH₃ and two alkanes, which it binds too weakly or not at all. In rev-vdW-DF2, 7 differences between them of over 0.2 eV (0.61 on average) were 25% off, and 100% had the right sign. So rev-vdW-DF2 missed our pass mark (0.2 eV and 25%, with differences under 50% off and 85% right in sign). Trends between faces are barely tested. No measured case had a halogen, a precursor or a large ligand, or was on Mo or a compound.", "That check is of clean faces. Among spectators only two values were checked, water's binding among O on Ru and CO's barrier to burning among O on Rh (with 0.44 of a layer, against the measured 0.5), and the mean absolute error was 0.18 eV (20% of the mean size) in rev-vdW-DF2, 0.33 (37%) in r²SCAN+rVV10, 0.18 (21%) in optB88-vdW and 0.27 (30%) in RPBE. These are too few for a pass.", "A lower arrangement may exist. A fragment that is no step's reactant has seldom had such a start.", "Of 161 random states and tops on covered faces, a search twice as long from another seed found one lower by over 0.1 eV for 29 (18%), by 1.12 eV at most, and only a higher one for 25. It found one for 1 of the 2 that had none.", "In 14 random cases with no spin in the narrower cells, VASP's r²SCAN+rVV10 gave the saddles' heights over their two ends within 0.008 eV of this program's on average (1.0% of their mean size), and 0.04 eV at worst."], "search": "The learned potential PET-MAD relaxed 56 starts, and then 32 changes to the lowest. Some were set aside, as it bonded to a spectator (1 start). Another learned potential relaxed the lowest again. DFT relaxed 5 of the proposed structures.", "reaction": "CH4(g) + H2O(g) → CH2OH* + 1.5 H2(g)", "its_energy_eV": {"covered": {"rev-vdW-DF2": 0.96, "r²SCAN+rVV10": 0.92, "optB88-vdW": 0.96, "RPBE": 1.94, "range": "1.02 eV, 85% of their mean size (0.04 eV without RPBE)", "signs": "agree"}, "clean": {"rev-vdW-DF2": 0.78, "r²SCAN+rVV10": 0.74, "optB88-vdW": 0.83, "RPBE": 1.71}}, "rise_from_the_clean_face_eV": {"rev-vdW-DF2": 0.18, "r²SCAN+rVV10": 0.18, "optB88-vdW": 0.14, "RPBE": 0.23, "range": "0.09 eV, 49% of their mean size (0.04 eV without RPBE)", "signs": "agree"}, "in_rev-vdW-DF2": {"bonded": "C to 1 Ru; O to 1 Ru", "bonded_on_the_clean_face": "C to 2 Ru; H to 1 Ru; O to 1 Ru", "bonds_to_the_slab_Å": {"C1–Ru(s)": [2.15], "O4–Ru(s)": [2.25]}, "own_bonds_Å": {"C1–H2": 1.1, "C1–H3": 1.11, "C1–O4": 1.46, "O4–H5": 0.98}, "bader_charge_e": -0.13, "bader_charges_e": {"C1": 0.2, "H2": 0.07, "H3": 0.05, "O4": -1.01, "H5": 0.57}, "work_function_eV": {"the_layer_alone": 5.46, "with_it": 4.92}, "wavenumbers_cm-1": "141 162 204 305 453 584 617 840 1037 1154 1267 1386 2894 2980 3552", "to_the_nearest_spectators_Å": ["H3–O(l) 2.48", "C1–O(l) 2.68", "O4–O(l) 3.77"], "structure_Å": "C1 0.00 0.00 1.98; H2 0.72 -0.39 2.72; H3 -1.00 -0.40 2.24; O4 -0.12 1.45 2.12; H5 0.76 1.80 2.36; Ru(s) 0.97 -0.41 0.10; Ru(s) -0.29 1.96 -0.07; O(l) -3.05 0.42 1.13; O(l) 2.51 0.45 1.17; O(l) -0.28 5.09 1.14"}, "run_times": ["a search for a fragment's layers with the learned potential PET-MAD (82 atoms): 707 s on 16 vCPUs (AMD EPYC).", "anneals by molecular dynamics, and relaxations with a learned potential, and not DFT (68 atoms): 100 s on one shared H100.", "relaxations with a learned potential, and not DFT, 2 runs (68 to 73 atoms): 1 to 2 s each on one shared H100.", "rev-vdW-DF2 relaxation of a slab in our DFT code, 10 runs (68 to 73 atoms): 27 to 139 s each on 16 vCPUs (AMD EPYC, Intel Xeon).", "rev-vdW-DF2 single point on a slab in our DFT code, with a search for lower electronic states, 3 runs (68 to 73 atoms): 15 to 298 s each on 16 vCPUs (AMD EPYC).", "a search for a fragment's poses with the learned potential PET-MAD (69 atoms): 109 s on 16 vCPUs (AMD EPYC).", "a search for a fragment's poses among spectators with the learned potential PET-MAD (73 atoms): 165 s on 16 vCPUs (AMD EPYC).", "r²SCAN+rVV10 single point on a slab in our DFT code, with a search for lower electronic states, 2 runs (68 to 73 atoms): 116 to 127 s each on 16 vCPUs (AMD EPYC).", "optB88-vdW single point on a slab in our DFT code, with a search for lower electronic states, 2 runs (68 to 73 atoms): 42 to 58 s each on 16 vCPUs (AMD EPYC).", "RPBE single point on a slab in our DFT code, with a search for lower electronic states, 2 runs (68 to 73 atoms): 25 to 35 s each on 16 vCPUs (AMD EPYC).", "rev-vdW-DF2 force constants of an adsorbate by finite differences in our DFT code (73 atoms): 1,264 s on 16 vCPUs (Intel Xeon)."]}